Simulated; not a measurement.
{"formula": "Ba2MgB6O12", "space_group": "R-3", "property": "point defect", "of": {"defect": "Ba vacancy"}, "method": {"name": "r²SCAN supercell at one k-point, searched from several starting structures in PBEsol, corrected for its size, and set against HSE06's band edges", "program": "VASP 6.6.1, with our DFT code for the band edges and the permittivity, and pydefect 0.10.1 for the correction", "known_error": "This sort of defect wasn't checked systematically, but donors' levels deeper than 0.1 eV were 0.4 eV from measured ones on average, and anion vacancies' 0.6 eV, and localised holes were up to 0.8 eV too deep; formation energies were 0.5 eV off for Schottky and Frenkel pairs, nearly all in halides, and a like calculation of neutral oxygen vacancies was 0.8 eV off."}, "notes": ["Charges from +4 to −2 were calculated, in a supercell of 84 atoms whose images lie 9.9 Å apart. There, at one mean-value k-point, away from Γ, VASP relaxed 34 defect structures with PBEsol, and then, with r²SCAN, the best at each charge that the defect held. A relaxation stops, often at its first step in the second functional, once it is predicted to gain under 4 meV more in the first or 8 meV in the second, and that gain is counted. One that runs out of steps may have up to 50 meV left. The size correction (after Kumagai and Oba) uses a static permittivity of 6.5 to 7.8 by axis.", "The remaining notes are on the crystal's structure and ground state.", "The gap in r²SCAN is typically 20 to 30% too narrow, by our tests."], "caution": "Some of these results are doubtful; see the notes after them.", "structure": {"cell": {"a": 7.079, "c": 16.611}, "sites": [["Ba", "6c", 0, 0, 0.2114], ["Mg", "3a", 0, 0, 0], ["B", "18f", 0.0563, 0.2245, 0.5885], ["O", "18f", 0.005, 0.7674, 0.0794], ["O", "18f", 0.0534, 0.2153, 0.4113]], "relaxed_in": "r²SCAN", "starting_structure": "a measured one from the Crystallography Open Database"}, "values": {"host_band_gap_eV": 7.19, "stable_charges": null, "transition_levels": [{"charges": "0/-1", "above_valence_band_eV": null, "below_conduction_band_eV": null}, {"charges": "-1/-2", "above_valence_band_eV": 2.48, "below_conduction_band_eV": 4.71, "kind": "hole localised at the defect"}], "formation_energy_with_fermi_level_at_valence_band_top_eV": {"+1": 5.58, "0": null, "-1": 6.09, "-2": 8.58}, "formation_energy_with_fermi_level_in_mid_gap_eV": 1.38, "growth_for_these_energies": {"favours_the_defect": "most", "chemical_potentials_from_elements_at_0_K_eV": {"Ba": -5.86}, "in_equilibrium_with": ["O₂ gas at 1000 K and 1 bar", "solid BaB₄O₇ from the Materials Project", "solid Mg₂B₂O₅ from the Materials Project"]}, "opposite_growth": {"chemical_potentials_from_elements_at_0_K_eV": {"Ba": -2.57}, "in_equilibrium_with": ["solid BaB₂O₄ from our own calculations", "solid Mg₂B₂O₅ from the Materials Project", "solid BaB₆ from the Materials Project"], "adds_to_formation_energy_eV": 3.29}, "unpaired_electrons": {"-1": 1, "-2": 0}, "capture_of_a_carrier": {"charge_before": -1, "captures": "electron", "zero_phonon_line_eV": 4.71, "relaxation_energy_eV": 1.3, "mean_phonon_energy_meV": 115, "huang_rhys_factor": null, "classical_barrier_to_nonradiative_capture_eV": 2.22, "emission_peak_if_radiative_eV": 3.41, "emission_width_at_300_K_eV": 0.92}}, "ground_state": {"method": "r²SCAN", "program": "our DFT code", "energy_above_hull_meV_per_atom": 0, "magnetic_order": "none"}, "notes_on_the_results": {"notes": ["Aligned by the mean electrostatic potential, HSE06's valence-band top lies 0.86 eV below r²SCAN's, and its conduction-band bottom 0.26 eV above r²SCAN's, whose gap is 6.08 eV with the supercell's settings. Unless it is said below, a deep level stays put while those edges move, so its depth changes by that edge's shift.", "The level (0/−1) isn't given: a further hole may well be held like the one before it, but this method can't show how deeply. At the level (−1/−2) the hole is localised on a single O (one with 1 B, 1 Ba and 1 Mg neighbours). Its energy is taken from the orbital that it empties, in the distorted cell with that orbital filled, since r²SCAN would spread it out, and moves with the valence-band top from r²SCAN to HSE06.", "At a charge of −2, its 9 nearest O (at first 2.75 to 2.89 Å away) move by up to 0.2 Å outwards, and its 3 nearest B (at first 3.29 Å away) move by under 0.05 Å on average. At a charge of +1, with one unpaired electron and 76% of the atoms' spin on two O, one O atom nearby moves 2.2 Å, and then has 1 O at 1.40 Å and 1 B at 1.53 Å, while one other O atom moves 1.4 Å towards the site. At a charge of −1 the defect has the localised hole. 87% of its orbital is on one O. The O's bond to B, of 1.31 Å, lengthens by 0.07 Å, its bond to Mg, of 2.03 Å, lengthens by 0.20 Å, and its bond to Ba, of 2.71 Å, lengthens by 0.24 Å.", "At a charge of −1 the defect can capture an electron from the conduction-band bottom, which frees 4.71 eV. The atoms then move, by 3.3 amu^½ Å in mass-weighted distance, and give 1.30 eV to phonons, so the emission peaks at 3.41 eV. Of that relaxation, 0.35 eV is the correction for the cell's size, mostly for the ions' polarisation beyond it. The motion and its forces are only those within the cell. By the forces that set off that motion, the phonons' mean energy is 115 meV, and so the Huang–Rhys factor is 11. That makes the band 0.91 eV wide at half its height in the cold, and 0.92 eV at 300 K. The two states' parabolas cross 2.2 eV up, which is the classical barrier to capture without light. Any error in HSE06's gap passes into these energies. Stiff modes rule the phonons' mean energy, and far softer ones the atoms' motion, so that Huang–Rhys factor can't be trusted. The electron is taken from its band's edge, though by this method it first traps itself in this crystal, by 1.02 eV, which would lower the zero-phonon line by as much. In our tests in GaN, this method's emission peaks were 0.15 to 0.9 eV too low.", "At a charge of +4, +3, +2 and 0 at least one starting structure didn't settle, or rearranged the whole cell, and is left out. At a charge of 0 or above, the vacancy's holes can bond the anions around it in many ways. So further starting structures brought those anions together, or moved one towards the empty site. The most promising new structures, if any, were also relaxed in r²SCAN, and count where it finds them clearly lower. A still lower one isn't ruled out.", "These further numbers aren't settled. By r²SCAN's own states, at +2, +1, 0, −1 and −2, without the trapped one, the metastable (0/−1) lies 0.88 eV above the valence-band top, and (+1/−2) lies 1.00 eV above the valence-band top. A carrier in a wide orbital is counted from its band edge there, and moves with it from r²SCAN to HSE06. The energy of so spread a hole depends on the cell. At its one k-point, the perfect crystal's highest filled level lies 0.04 eV below the valence-band top.", "By this method a hole also traps itself in the perfect crystal, by 0.90 eV, so no more than the rest of its depth binds it to the defect. Whether a charge more positive than 0 is stable isn't known, since that turns on an energy that this method can't give.", "These numbers aren't settled, and are only for information. The charges that came out stable are +1, −1 and −2. With the Fermi level at the valence-band top, the formation energy came out at 5.84 eV or less at a charge of 0. A bound isn't a run's energy, but that of the next charge with a weakly bound carrier added. Counted from the valence-band top, the runs put the level (+1/−1) at 0.26 eV.", "O₂ is taken as no richer than at 1000 K and 1 bar, and all else is at 0 K. With the Fermi level less than 2.90 eV below the conduction-band bottom its energy is below zero, so it would form until it had pushed the Fermi level back.", "The size correction reaches 1.6 eV, so the energy at a charge of −2 is less sure. Only the nearest neighbours are listed, so longer bonds may be left out. HSE06 often makes so wide a gap too narrow, by a few tenths of an eV or, in the widest, by over 2 eV, so levels may lie further from one edge or both than is given, and one just inside the true gap may be missed. The edges' error also passes into the formation energies of charged states, and of those with a shallow or localised carrier."]}, "run_times": {"this_property": ["Our DFT code, r²SCAN single point (21 atoms, 50 k-points): 8 s on 4 vCPUs (AMD EPYC).", "Our DFT code, HSE06 single point with band energies (21 atoms, 3×3×3 k-mesh, bands at 2 k-points): 46 s on 16 vCPUs (AMD EPYC).", "Our DFT code, r²SCAN single point with band energies (21 atoms, 80 k-points, bands at 4 k-points): 15 s on 4 vCPUs (AMD EPYC).", "Our DFT code, r²SCAN DFPT Γ-point phonons, permittivity and Born charges with their ground state (21 atoms, 50 k-points, further k-points of its own for the field's response): 28 s on 16 vCPUs (AMD EPYC).", "pydefect, finite-size charge corrections, 31 runs: 2 to 4 s each on 4 vCPUs (AMD EPYC), summing to 80 s.", "Its runs, timed or not, include those on the perfect crystal, and any on an element, but not those behind its hull of competing phases."]}}